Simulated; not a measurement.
{"material": "amorphous SiO₂/largely crystalline HfO₂ with an oxide layer of 50% Ga and 50% Zr", "family": "dipole layers between amorphous silica and largely crystalline hafnia", "design": {"dopant": "Zr", "codopant": "Ga", "share": 50}, "added_cations_1e14_per_cm2": {"Ga": 3.63, "Zr": 3.63}, "method": "Learned potentials made this structure. NEP89 quenched the two films, and PET-MAD relaxed them, and then, with every mass set to 25 u, melted the middle of the stack at 5000 K, held it at 3200 K for 4.5 ps, cooled it to 1400 K in 9 ps and then to 100 K, and relaxed it. r²SCAN at 500 eV (PAW, Γ point, dipole correction) then relaxed it for up to 12 steps, towards 0.12 eV/Å. Atoms tagged 0 stayed where the potentials put them, and those tagged 2 moved as one body. The undoped stacks' and crystalline oxides' values were calculated beforehand in the DFT code, with the same PAW files. A threshold shift is the vacuum step of a blank, which is the same stack with a layer of HfO₂, less this stack's.", "check_against_measurements": "This method missed its check: for six elements, differences between mean shifts were 0.32 V off, where 0.25 was allowed and predicting no change gives 0.44. That supports a large change's direction, and not its size. The other quantities are unchecked. No measured shift was compared for Ga. No measured shift was compared for Zr.", "limits": "There is no silicon channel, gate metal or fixed charge, and the layer was put at the interface by hand. The potentials have no explicit long-range electrostatics. PET-MAD's energies favour large dipoles more than r²SCAN's do, so it probably exaggerates differences between layers. The slab's free faces can set its gap. The melt's height is fixed by an assumed volume for each oxide, which the added thickness mostly repeats.", "note": "This is one small glass. Its step scatters from glass to glass by 0.6 to 1.2 V, depending on the layer, so only the mean of many is a prediction. A state's shares are as the DFT code divides it among the atoms, and another division would give other shares.", "zero_of_the_shifts": "The blank only adds HfO₂ to HfO₂, which should shift nothing, yet its vacuum step lies 0.26 ± 0.05 V from that of the stack with no layer, for an unknown cause. So the zero of these shifts is unsure by about that much, and those from the blank were mostly more negative than the measured ones.", "threshold_shift_of_all_cells_V": {"mean": 0.006, "standard_error": 0.062, "cells": 125, "mean_from_the_stack_with_no_layer": 0.278}, "r2SCAN": {"vacuum_step_hafnia_less_silica_eV": -0.033, "slab_gap_eV": 3.267, "highest_filled_state_shares": {"Si": 0.0, "O": 0.96, "Hf": 0.04, "Ga": 0.0, "Zr": 0.0}, "lowest_empty_state_shares": {"Si": 0.05, "O": 0.54, "Hf": 0.09, "Ga": 0.18, "Zr": 0.13}, "threshold_shift_V": -1.745, "largest_force_left_eV_per_angstrom": 0.207, "dopants": {"Ga": {"effective_coordination_number": 3.77, "oxygen_bond_angstrom": 1.845, "share_of_its_oxygens_on_Si": 0.57, "share_of_its_oxygens_on_Hf": 0.21}, "Zr": {"effective_coordination_number": 4.95, "oxygen_bond_angstrom": 2.072, "share_of_its_oxygens_on_Si": 0.22, "share_of_its_oxygens_on_Hf": 0.72}}, "Si_O_Si_bridges": 41, "oxygens_on_one_Si": 14, "O_O_bonds": 0}, "structure_from_the_learned_potentials": {"cell_angstrom": [10.5, 10.5, 29.0], "elements": "Si O O Si O O O O O O O O O O Si O O O O Si O Si O Si O O O Si O O Si O Si Si O O O O O Si O O Si Si Si Si Si O O O O O O Si Si O O O Si Si Si Si O O O O O O Si Si O O O O O Hf O O Hf Hf O O O Hf Hf O Hf O Hf O O Hf O O O O O O O O O O Hf Hf O Hf O Hf Hf Hf O O Hf O O O O O O O O Hf O O O O O O Hf O O Hf O Hf Hf O Hf O Hf Hf Hf O O O Ga Zr Ga O Ga O O O O O O O Ga O Zr O Zr O Zr O O O", "tags": "0110000011001011011111110101001001100110111010111110011011000011000001101222211212122212221112222212212111211111211122111211212112221111222121221111111111111111111111", "positions_angstrom": [[5.218, 5.362, 7.986], [2.154, 3.541, 15.236], [8.159, 3.959, 9.18], [4.324, 3.213, 6.097], [1.137, 1.319, 5.912], [6.629, 0.207, 6.115], [0.399, 10.289, 8.067], [4.559, 6.758, 7.427], [3.485, 3.267, 9.731], [3.187, 6.14, 17.001], [2.836, 3.386, 5.455], [2.194, 7.564, 6.643], [0.692, 8.272, 10.095], [7.838, 1.337, 8.232], [2.344, 2.288, 9.192], [9.282, 6.41, 9.943], [4.456, 1.588, 6.226], [8.968, 9.436, 9.567], [3.632, 6.129, 12.046], [9.079, 1.759, 12.195], [5.318, 5.172, 9.582], [3.96, 10.212, 9.2], [2.854, 0.81, 8.86], [2.794, 2.122, 14.899], [0.028, 6.51, 5.494], [9.342, 0.129, 12.043], [10.154, 7.907, 7.648], [10.26, 7.234, 10.964], [5.563, 3.87, 5.221], [4.366, 4.037, 7.519], [1.636, 2.374, 12.157], [4.326, 9.26, 6.274], [7.028, 4.199, 5.922], [9.436, 4.961, 9.134], [0.651, 6.425, 11.987], [3.38, 8.829, 8.639], [7.637, 2.713, 6.131], [4.355, 10.002, 10.743], [5.55, 0.707, 12.728], [1.472, 2.885, 6.191], [2.13, 3.966, 12.272], [9.219, 8.229, 11.861], [5.456, 9.833, 11.907], [0.607, 7.782, 6.324], [4.962, 3.684, 10.179], [0.201, 0.11, 6.445], [8.524, 9.567, 11.097], [6.055, 2.581, 9.749], [0.028, 2.508, 12.472], [8.128, 2.036, 13.434], [5.091, 8.595, 12.93], [1.792, 2.91, 7.783], [9.182, 0.542, 6.134], [3.702, 4.614, 12.58], [7.639, 2.456, 9.42], [9.522, 5.233, 7.544], [8.43, 1.981, 10.742], [1.581, 1.923, 10.618], [10.381, 8.952, 8.88], [7.81, 1.194, 6.631], [5.103, 0.162, 6.667], [3.623, 8.076, 7.213], [0.172, 4.285, 9.943], [6.934, 9.538, 11.238], [5.194, 0.178, 8.275], [0.514, 9.245, 5.61], [6.644, 5.122, 7.218], [0.252, 3.848, 5.718], [9.777, 5.136, 5.957], [3.496, 7.343, 15.937], [2.448, 1.633, 13.33], [8.309, 4.967, 5.235], [7.773, 9.79, 14.149], [5.307, 8.39, 21.955], [5.308, 5.671, 21.77], [1.811, 6.925, 23.352], [1.81, 5.672, 21.77], [6.909, 2.359, 15.829], [8.809, 5.28, 19.578], [5.305, 1.67, 23.343], [7.155, 9.561, 20.03], [3.556, 0.377, 23.708], [8.423, 2.011, 17.926], [7.056, 9.507, 22.24], [0.058, 4.262, 22.258], [1.805, 3.145, 21.961], [3.414, 6.209, 19.055], [7.054, 2.817, 23.778], [8.804, 1.67, 23.346], [8.807, 3.148, 21.965], [5.212, 1.569, 18.093], [8.776, 3.24, 16.19], [0.41, 6.936, 16.848], [7.056, 8.071, 23.774], [1.801, 0.421, 21.757], [8.811, 5.676, 21.776], [8.804, 0.423, 21.757], [1.809, 8.392, 21.954], [8.354, 4.464, 17.782], [0.055, 2.816, 23.779], [5.306, 0.419, 21.756], [5.675, 10.083, 15.479], [3.557, 4.26, 22.25], [1.787, 0.14, 19.634], [10.484, 4.393, 20.134], [6.743, 3.047, 18.51], [3.559, 8.073, 23.773], [1.56, 3.297, 19.343], [1.26, 5.255, 16.058], [6.656, 0.981, 14.32], [7.12, 4.344, 20.064], [5.232, 6.933, 19.114], [5.308, 6.923, 23.353], [4.241, 4.604, 14.089], [8.742, 7.217, 19.076], [3.617, 9.898, 20.114], [7.054, 0.375, 23.713], [3.56, 5.628, 23.725], [2.663, 1.716, 18.846], [7.192, 7.834, 16.776], [8.99, 4.745, 12.451], [3.558, 9.508, 22.236], [1.822, 7.314, 19.265], [8.323, 7.264, 14.203], [7.058, 5.628, 23.73], [10.1, 1.833, 15.809], [8.808, 8.394, 21.962], [10.485, 9.588, 20.109], [5.546, 3.933, 15.499], [5.308, 3.144, 21.959], [0.065, 5.629, 23.733], [1.804, 1.67, 23.345], [1.16, 4.235, 17.694], [5.476, 0.324, 19.679], [6.75, 8.052, 18.671], [7.34, 4.669, 15.024], [0.059, 9.51, 22.238], [0.052, 0.375, 23.714], [8.81, 6.927, 23.359], [8.944, 0.644, 19.441], [7.057, 4.262, 22.255], [0.14, 9.436, 14.724], [3.555, 2.817, 23.774], [0.062, 8.073, 23.772], [9.318, 8.788, 13.765], [4.279, 0.192, 16.758], [8.696, 5.45, 14.06], [9.992, 4.723, 15.241], [0.148, 4.664, 11.753], [3.206, 4.418, 19.903], [7.059, 1.602, 19.945], [5.458, 4.235, 17.376], [4.92, 7.067, 15.085], [5.46, 9.543, 18.111], [9.405, 9.932, 17.743], [3.5, 8.82, 16.482], [3.882, 7.262, 13.383], [1.442, 9.742, 17.855], [6.633, 8.242, 15.033], [4.827, 3.756, 11.785], [0.167, 8.102, 18.414], [4.453, 2.046, 15.179], [0.325, 0.096, 16.29], [2.488, 7.012, 14.677], [0.2, 1.648, 19.598], [2.371, 0.871, 15.881]]}, "structure_after_r2SCAN": {"cell_angstrom": [10.5, 10.5, 29.0], "elements": "Si O O Si O O O O O O O O O O Si O O O O Si O Si O Si O O O Si O O Si O Si Si O O O O O Si O O Si Si Si Si Si O O O O O O Si Si O O O Si Si Si Si O O O O O O Si Si O O O O O Hf O O Hf Hf O O O Hf Hf O Hf O Hf O O Hf O O O O O O O O O O Hf Hf O Hf O Hf Hf Hf O O Hf O O O O O O O O Hf O O O O O O Hf O O Hf O Hf Hf O Hf O Hf Hf Hf O O O Ga Zr Ga O Ga O O O O O O O Ga O Zr O Zr O Zr O O O", "tags": "0110000011001011011111110101001001100110111010111110011011000011000001101222211212122212221112222212212111211111211122111211212112221111222121221111111111111111111111", "positions_angstrom": [[5.218, 5.362, 7.986], [1.622, 3.284, 15.21], [8.069, 3.925, 9.125], [4.324, 3.213, 6.097], [1.137, 1.319, 5.912], [6.629, 0.207, 6.115], [0.399, 10.289, 8.067], [4.559, 6.758, 7.427], [3.393, 3.296, 9.753], [2.655, 5.961, 16.605], [2.836, 3.386, 5.455], [2.194, 7.564, 6.643], [0.623, 8.189, 10.106], [7.838, 1.337, 8.232], [2.297, 2.28, 9.2], [9.16, 6.367, 9.907], [4.456, 1.588, 6.226], [8.966, 9.422, 9.573], [3.503, 5.994, 11.968], [8.901, 1.723, 12.223], [5.283, 5.168, 9.584], [3.939, 10.233, 9.176], [2.847, 0.83, 8.81], [2.301, 1.869, 14.934], [0.028, 6.51, 5.494], [9.244, 0.123, 12.02], [10.154, 7.907, 7.648], [10.143, 7.157, 10.946], [5.563, 3.87, 5.221], [4.366, 4.037, 7.519], [1.473, 2.286, 12.122], [4.326, 9.26, 6.274], [7.028, 4.199, 5.922], [9.347, 4.921, 9.114], [0.422, 6.267, 11.993], [3.38, 8.829, 8.639], [7.637, 2.713, 6.131], [4.297, 10.064, 10.721], [5.499, 0.606, 12.75], [1.472, 2.885, 6.191], [2.015, 3.833, 12.237], [9.117, 8.165, 11.851], [5.403, 9.779, 11.853], [0.607, 7.782, 6.324], [4.884, 3.69, 10.194], [0.201, 0.11, 6.445], [8.472, 9.534, 11.098], [5.941, 2.577, 9.687], [-0.144, 2.518, 12.379], [8.018, 1.894, 13.537], [4.984, 8.491, 12.762], [1.792, 2.91, 7.783], [9.182, 0.542, 6.134], [3.534, 4.506, 12.564], [7.534, 2.438, 9.416], [9.522, 5.233, 7.544], [8.214, 1.987, 10.799], [1.486, 1.842, 10.575], [10.381, 8.952, 8.88], [7.81, 1.194, 6.631], [5.103, 0.162, 6.667], [3.623, 8.076, 7.213], [0.03, 4.213, 9.956], [6.873, 9.507, 11.168], [5.194, 0.178, 8.275], [0.514, 9.245, 5.61], [6.644, 5.122, 7.218], [0.252, 3.848, 5.718], [9.777, 5.136, 5.957], [3.05, 7.247, 15.662], [2.101, 1.428, 13.323], [8.309, 4.967, 5.235], [7.586, 9.482, 14.121], [4.753, 8.02, 21.975], [4.754, 5.301, 21.791], [1.256, 6.555, 23.372], [1.255, 5.302, 21.791], [6.436, 2.054, 15.844], [8.252, 4.944, 19.649], [4.751, 1.3, 23.364], [6.584, 9.159, 20.045], [3.001, 0.007, 23.729], [7.876, 1.658, 17.984], [6.502, 9.138, 22.261], [-0.497, 3.893, 22.278], [1.25, 2.775, 21.982], [2.926, 5.646, 18.751], [6.5, 2.447, 23.798], [8.25, 1.3, 23.367], [8.253, 2.778, 21.986], [4.667, 1.258, 18.132], [8.282, 2.921, 16.266], [-0.138, 6.624, 16.798], [6.502, 7.702, 23.794], [1.246, 0.051, 21.777], [8.257, 5.306, 21.797], [8.25, 0.053, 21.778], [1.255, 8.022, 21.974], [7.831, 4.108, 17.847], [-0.5, 2.446, 23.8], [4.751, 0.049, 21.777], [5.4, 9.868, 15.401], [3.003, 3.89, 22.271], [1.26, -0.221, 19.663], [9.92, 4.015, 20.122], [6.204, 2.691, 18.581], [3.004, 7.703, 23.793], [1.105, 2.957, 19.525], [0.789, 4.936, 16.167], [6.59, 0.694, 14.346], [6.563, 4.001, 20.096], [4.653, 6.562, 18.907], [4.754, 6.554, 23.373], [3.875, 4.413, 14.118], [8.213, 6.856, 19.069], [3.09, 9.546, 20.12], [6.5, 0.005, 23.734], [3.006, 5.258, 23.746], [2.118, 1.378, 18.912], [6.75, 7.529, 16.741], [8.69, 4.554, 12.467], [3.004, 9.138, 22.257], [1.399, 6.796, 19.108], [7.961, 6.931, 14.162], [6.504, 5.259, 23.751], [9.583, 1.48, 15.929], [8.254, 8.024, 21.983], [9.966, 9.192, 20.118], [5.06, 3.631, 15.541], [4.753, 2.774, 21.979], [-0.489, 5.259, 23.754], [1.25, 1.3, 23.365], [1.057, 4.09, 17.876], [4.931, -0.046, 19.694], [6.211, 7.697, 18.621], [6.87, 4.358, 15.046], [-0.495, 9.14, 22.259], [-0.502, 0.005, 23.734], [8.256, 6.557, 23.379], [8.426, 0.276, 19.468], [6.502, 3.892, 22.276], [-0.19, 9.075, 14.817], [3.001, 2.448, 23.794], [-0.492, 7.703, 23.793], [9.067, 8.363, 13.816], [3.928, -0.046, 16.666], [8.264, 5.092, 14.115], [9.51, 4.369, 15.353], [-0.153, 4.526, 11.77], [2.766, 4.046, 19.99], [6.504, 1.238, 19.985], [4.873, 3.943, 17.422], [4.54, 6.959, 14.919], [5.031, 9.264, 18.046], [8.922, 9.59, 17.757], [3.1, 8.638, 16.4], [3.63, 7.3, 13.148], [0.964, 9.328, 17.9], [6.297, 7.992, 14.987], [4.753, 3.72, 11.802], [-0.306, 7.71, 18.439], [3.929, 1.827, 15.273], [-0.103, -0.249, 16.366], [2.176, 7.271, 14.286], [-0.335, 1.282, 19.636], [1.877, 0.613, 15.893]]}, "run_times": ["melt and quench of 2 cells with the learned potential PET-MAD, 64 runs (166 atoms): 2,154 to 4,766 s each on 4 vCPUs (AMD EPYC, Intel Xeon).", "r²SCAN relaxation, 128 runs (166 atoms): 99 to 749 s each on 16 vCPUs (AMD EPYC, Intel Xeon).", "HSE06 single point, 4 runs (166 atoms): 464 to 892 s each on 16 vCPUs (AMD EPYC, Intel Xeon)."]}